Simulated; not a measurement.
{"formula": "Sr3Rh2Bi4", "space_group": "C2/m", "property": "Bader charges", "method": {"name": "r²SCAN+rVV10, with Bader's analysis of the density", "program": "our DFT code", "known_error": "In our tests on over 100 crystals, our DFT code's and VASP's mean charges of an element differed by 0.01 e in the median, and by about 0.3 e at most, in perchlorates, where our DFT code's match a calculation with all the electrons."}, "notes": ["Sites are numbered by element in the order of the structure's list, and are given only where an element's atoms differ by 0.05 e or more.", "A Bader charge is not an oxidation state: in a salt it's usually smaller, and in an alloy it also counts how the atoms share the space.", "Our own script averages the atoms' charges, and gives any maximum of the density on a bond between two like atoms of a non-metal or metalloid to those atoms.", "Electrons between the atoms, as in an electride, count as an atom's unless the density has a maximum there.", "The values leave out spin–orbit coupling."], "structure": {"cell": {"a": 11.974, "b": 4.792, "c": 9.334, "beta": 105.17}, "sites": [["Sr", "2a", 0, 0, 0], ["Sr", "4i", 0.3785, 0, 0.307], ["Rh", "4i", 0.2973, 0, 0.6028], ["Bi", "4i", 0.0978, 0, 0.3868], ["Bi", "4i", 0.2941, 0, 0.9013]], "relaxed_in": "r²SCAN+rVV10", "starting_structure": "a calculated one from the Alexandria database"}, "values": {"mean_charges_e": {"Sr": 1.36, "Rh": -0.72, "Bi": -0.66}, "charges_of_unlike_sites_e": {"Bi1": -0.45, "Bi2": -0.87}, "mean_basin_volumes_Å3": {"Sr": 20.6, "Rh": 23.1, "Bi": 37.6}}, "ground_state": {"method": "r²SCAN+rVV10", "program": "our DFT code", "energy_above_hull_meV_per_atom": 42, "magnetic_order": "none"}, "run_times": {"this_property": ["Our DFT code, r²SCAN+rVV10 single point with Bader charges (9 atoms, 432 k-points): 21 s on 16 vCPUs (AMD EPYC)."]}}